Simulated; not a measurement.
{"formula": "MoO2", "space_group": "P2_1/c", "property": "electron–phonon coupling and superconductivity", "method": {"name": "Harmonic phonons and their coupling to the electrons by linear response in r²SCAN, without spin–orbit coupling, and then the isotropic Eliashberg equations, with an assumed μ* of 0.13, the conventional value (arXiv:cond-mat/9604124), which we take at the phonons' root mean square energy", "program": "dft", "known_error": "In our tests on 39 superconductors it gave 0.3 to 5.5 times the measured transition temperature, and typically 1.3 times, on 20 its λ was typically 1.5 times the value inferred from experiment, and a few metals that hardly superconduct, or don't, got transitions of up to 12 K."}, "notes": ["The mesh of phonons stands for a supercell 11 Å wide. The electrons' smearing of 0.4 eV, with which the phonons were calculated, can hide a weak charge-density wave.", "A transition temperature of zero means that none was found down to 0.1 K."], "values": {"electron_phonon_coupling_lambda": 0.22, "lambda_by_the_element_that_moves": {"Mo": 0.1, "O": 0.13}, "three_lowest_branches_share_of_lambda_percent": 6, "most_strongly_coupled_share_of_the_zone_that_gives_half_of_lambda_percent": 25, "superconducting_temperature_K": 0.0, "superconducting_temperature_at_other_mu_star_K": {"0.10": 0, "0.16": 0}, "superconducting_temperature_anisotropic_K": 0.0, "sommerfeld_coefficient_with_phonon_enhancement_mJ_per_K2_per_mol_of_formula_units": 1.3, "states_of_both_spins_at_fermi_level_per_eV_per_atom": 0.15, "plasma_energy_eV": 2.4, "root_mean_square_fermi_speed_1e6_m_per_s": 0.4, "coupling_weighted_logarithmic_mean_phonon_energy_meV": 43, "coupling_weighted_root_mean_square_phonon_energy_meV": 53, "lambda_times_mean_square_phonon_energy_meV2": 620, "phonon_energy_below_which_half_of_lambda_lies_meV": 42, "highest_phonon_energy_meV": 93}, "structure": {"cell": {"a": 5.536, "b": 4.873, "c": 5.636, "beta": 120.22}, "sites": [["Mo", "4e", 0.2297, 0.008, 0.213], ["O", "4e", 0.1123, 0.7177, 0.3771], ["O", "4e", 0.39, 0.1969, 0.5922]], "relaxed_in": "r²SCAN", "starting_structure": "a calculated one from the Materials Project"}, "ground_state": {"method": "r²SCAN", "program": "dft", "energy_above_hull_meV_per_atom": 0, "magnetic_order": "none"}, "notes_on_the_results": {"notes": ["With an eighth of the points on the mesh for the Fermi surface, λ comes out 1% lower. The full mesh's density of states is within 3% of the converged one. The phonons' own mesh wasn't refined. The phonons were calculated directly at only some of the wavevectors that would double the primitive cell, so an instability there could be missed. They are only interpolated at q = (0, 0, 0.5), q = (0, 0.5, 0.5), q = (0.5, 0, 0) and q = (0.5, 0.5, 0) in the reciprocal axes of the cell that is given."]}, "run_times": {"this_property": ["r²SCAN single point (12 atoms, 64 k-points): 3 s on 4 vCPUs (AMD EPYC).", "r²SCAN single point (12 atoms, 672 k-points): 11 s on 16 vCPUs (Intel Xeon).", "r²SCAN relaxation (12 atoms, 288 k-points, 3 steps): 19 s on 16 vCPUs (AMD EPYC).", "r²SCAN DFPT electron–phonon coupling with its ground state, Boltzmann resistivity and Eliashberg equations (12 atoms, 216 k-points, 8-point q-mesh, 4,096-point fine k- and q-mesh): 58 min on 60 vCPUs (AMD EPYC).", "Together these used 58 vCPU-hours."]}}